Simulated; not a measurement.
{"material": "amorphous SiO₂/largely crystalline HfO₂ with an oxide layer of 50% Ba and 50% La, at 3.6×10¹⁴ cations/cm²", "family": "thinner and thicker dipole layers between amorphous silica and largely crystalline hafnia", "design": {"dopant": "La", "codopant": "Ba", "share": 50, "cations": 4}, "added_cations_1e14_per_cm2": {"Ba": 1.81, "La": 1.81}, "method": "Learned potentials made this structure. NEP89 quenched the two films, and PET-MAD relaxed them, and then, with every mass set to 25 u, melted the middle of the stack at 5000 K, held it at 3200 K for 4.5 ps, cooled it to 1400 K in 9 ps and then to 100 K, and relaxed it. r²SCAN at 500 eV (PAW, Γ point, dipole correction) then relaxed it for up to 12 steps, towards 0.12 eV/Å. Atoms tagged 0 stayed where the potentials put them, and those tagged 2 moved as one body. The undoped stacks' and crystalline oxides' values were calculated beforehand in the DFT code, with the same PAW files. A threshold shift is the vacuum step of a blank, which is the same stack with a layer of HfO₂, less this stack's. The blank's layer has as many cations as this one. What HSE06 adds to the blank is taken from a blank with eight. No cell was tested for whether bonds still join the silica to the hafnia.", "check_against_measurements": "At this dose the method failed its check. With La, Al and Y, mean shifts from the blank were 0.165 V off, where predicting no shift gives 0.166, though the three came out in the measured order. From the stack with no layer, which wasn't the check's zero, they were 0.05 V off. The measured values were interpolated or scaled from other doses, and the other elements and quantities are unchecked at this one. No measured shift was compared for Ba. Measured with La alone, in other stacks: −55 mV for each 10¹⁴/cm² (Suarez-Segovia et al., IEEE Electron Device Letters), and −0.35 V from a cap of unknown dose (Sato et al., VLSI Symposium 2008).", "limits": "There is no silicon channel, gate metal or fixed charge, and the layer was put at the interface by hand. The potentials have no explicit long-range electrostatics. PET-MAD's energies favour large dipoles more than r²SCAN's do, so it probably exaggerates differences between layers. The slab's free faces can set its gap. The melt's height is fixed by an assumed volume for each oxide, which the added thickness mostly repeats.", "note": "This is one small glass. Its step scatters from glass to glass by 0.6 to 1.2 V, depending on the layer, so only the mean of many is a prediction. A state's shares are as the DFT code divides it among the atoms, and another division would give other shares.", "zero_of_the_shifts": "The blank only adds HfO₂ to HfO₂, which should shift nothing, yet its vacuum step lies 0.21 ± 0.05 V from that of the stack with no layer, for an unknown cause. So the zero of these shifts is unsure by about that much, and those from the blank were mostly more negative than the measured ones.", "threshold_shift_of_all_cells_V": {"mean": -0.642, "standard_error": 0.069, "cells": 128, "mean_from_the_stack_with_no_layer": -0.429}, "r2SCAN": {"vacuum_step_hafnia_less_silica_eV": -0.693, "slab_gap_eV": 3.644, "highest_filled_state_shares": {"O": 0.94, "Si": 0.04, "Hf": 0.0, "Ba": 0.03, "La": 0.0}, "lowest_empty_state_shares": {"O": 0.6, "Si": 0.37, "Hf": 0.0, "Ba": 0.02, "La": 0.01}, "threshold_shift_V": -0.579, "largest_force_left_eV_per_angstrom": 0.104, "dopants": {"Ba": {"effective_coordination_number": 4.01, "oxygen_bond_angstrom": 2.682, "share_of_its_oxygens_on_Si": 0.6, "share_of_its_oxygens_on_Hf": 0.6}, "La": {"effective_coordination_number": 5.47, "oxygen_bond_angstrom": 2.389, "share_of_its_oxygens_on_Si": 0.18, "share_of_its_oxygens_on_Hf": 0.82}}, "Si_O_Si_bridges": 43, "oxygens_on_one_Si": 9, "O_O_bonds": 0}, "structure_from_the_learned_potentials": {"cell_angstrom": [10.5, 10.5, 28.0], "elements": "O Si O O O Si Si Si Si O O Si O O O O Si O O O O O O Si O Si O O O O O Si O O O O Si O O Si O O Si O Si Si O O O Si Si Si Si O Si Si O Si O O O Si Si O O O O O O O O O O Hf O O O Hf Hf Hf O O O Hf O O O O Hf Hf Hf Hf O Hf Hf O O O O O Hf Hf O O O Hf Hf Hf O O O O O O O Hf O O O O O O O Hf O O Hf Hf Hf O O Hf O O O O Hf O O O O O O Hf Ba O Ba La O O La O O", "tags": "100111011111110000011000110101110111101010111000010100011101000001110001222211122121211111112122112221212221222211121112211212122111221122112212111111111", "positions_angstrom": [[6.678, 10.49, 11.122], [4.524, 10.298, 5.739], [1.972, 4.996, 6.285], [3.101, 0.076, 9.567], [1.217, 5.17, 13.849], [4.987, 2.286, 14.05], [3.104, 3.962, 6.855], [9.895, 7.831, 12.092], [5.94, 9.053, 11.063], [1.185, 8.857, 9.764], [9.262, 6.686, 12.987], [1.822, 10.156, 10.488], [1.743, 10.239, 14.45], [6.827, 2.707, 10.589], [4.598, 0.019, 7.377], [3.506, 0.895, 5.076], [0.924, 6.164, 6.75], [7.426, 4.479, 6.132], [9.435, 8.549, 8.449], [4.115, 1.073, 14.759], [6.735, 7.64, 11.378], [1.912, 10.171, 6.681], [0.801, 6.593, 8.32], [9.848, 1.529, 6.083], [9.268, 9.296, 11.733], [6.173, 6.179, 11.984], [3.828, 8.836, 5.515], [8.651, 1.414, 11.93], [4.62, 3.964, 6.188], [1.791, 1.916, 15.828], [4.363, 3.21, 10.201], [0.13, 7.758, 9.227], [3.237, 8.404, 8.034], [5.851, 3.069, 15.221], [4.79, 6.628, 12.773], [3.071, 8.097, 13.87], [1.956, 9.134, 13.305], [7.57, 10.186, 7.332], [6.962, 5.277, 13.024], [2.565, 8.672, 6.559], [0.539, 0.653, 10.797], [9.697, 3.078, 6.49], [6.996, 1.474, 11.681], [4.831, 9.162, 12.215], [4.643, 8.141, 13.448], [2.15, 1.126, 5.959], [9.974, 0.565, 7.397], [9.91, 5.659, 6.366], [6.497, 2.114, 6.719], [2.983, 3.805, 9.691], [7.138, 0.727, 6.149], [9.469, 0.259, 11.075], [8.919, 4.444, 6.838], [8.658, 4.427, 8.457], [4.135, 9.626, 8.662], [5.869, 3.847, 9.888], [5.299, 8.996, 9.571], [2.69, 0.637, 15.459], [6.092, 4.233, 8.334], [0.734, 8.201, 12.909], [2.488, 2.455, 6.855], [8.942, 10.105, 8.215], [6.124, 3.7, 6.791], [1.508, 7.546, 6.076], [8.492, 1.073, 5.304], [5.925, 5.261, 10.664], [8.754, 0.306, 9.634], [10.094, 7.075, 10.615], [3.309, 4.565, 8.32], [6.03, 0.002, 5.203], [0.724, 1.404, 5.226], [1.608, 3.705, 10.334], [3.599, 2.752, 21.106], [5.349, 3.869, 21.387], [0.102, 5.279, 20.906], [5.342, 5.24, 22.856], [3.625, 7.592, 16.938], [7.176, 10.379, 18.652], [7.113, 4.96, 15.065], [7.102, 1.286, 22.497], [7.1, 0.029, 20.915], [1.502, 1.344, 18.686], [1.848, 10.49, 22.869], [5.455, 3.035, 17.383], [7.096, 8.003, 21.098], [5.223, 9.698, 19.158], [1.928, 9.278, 19.148], [8.885, 9.674, 15.013], [10.098, 5.81, 14.629], [3.441, 0.16, 18.764], [1.995, 2.991, 17.581], [1.695, 8.23, 17.201], [3.587, 5.28, 20.906], [0.008, 5.268, 18.696], [8.853, 3.868, 21.39], [8.846, 5.243, 22.857], [2.95, 10.147, 16.757], [5.889, 6.702, 18.282], [8.854, 10.49, 22.867], [5.35, 10.491, 22.87], [5.347, 9.121, 21.397], [7.356, 5.378, 18.752], [3.596, 0.028, 20.913], [0.365, 7.279, 15.889], [0.102, 2.753, 21.108], [3.593, 6.531, 22.491], [1.85, 3.87, 21.394], [10.426, 0.089, 18.842], [0.101, 0.03, 20.909], [0.095, 8.004, 21.101], [5.353, 2.433, 22.917], [1.842, 7.683, 22.921], [8.901, 4.108, 19.329], [5.396, 5.978, 15.517], [5.499, 4.074, 19.169], [3.601, 1.284, 22.497], [3.569, 4.181, 16.874], [8.956, 6.491, 18.224], [8.101, 6.674, 15.539], [1.852, 2.433, 22.924], [5.347, 7.68, 22.919], [6.396, 1.357, 17.576], [0.08, 9.48, 17.191], [7.094, 6.533, 22.486], [3.846, 1.971, 18.094], [7.092, 5.279, 20.901], [5.6, 7.693, 16.516], [8.847, 9.121, 21.393], [0.101, 1.282, 22.497], [6.156, 1.715, 13.024], [0.446, 4.22, 17.043], [8.973, 8.387, 16.334], [7.103, 2.754, 21.103], [8.843, 7.683, 22.918], [7.144, 8.966, 17.178], [1.834, 4.14, 19.283], [1.845, 9.121, 21.394], [3.595, 8.004, 21.107], [8.906, 1.073, 18.151], [7.112, 4.304, 17.065], [1.846, 5.241, 22.868], [8.851, 2.434, 22.924], [8.839, 9.309, 19.355], [0.095, 6.535, 22.491], [9.568, 4.295, 10.666], [2.407, 9.88, 11.952], [9.138, 1.633, 15.624], [3.691, 5.844, 18.68], [8.954, 4.18, 14.702], [5.542, 8.552, 14.673], [3.296, 5.097, 14.577], [1.45, 6.734, 18.436], [4.026, 3.35, 13.364]]}, "structure_after_r2SCAN": {"cell_angstrom": [10.5, 10.5, 28.0], "elements": "O Si O O O Si Si Si Si O O Si O O O O Si O O O O O O Si O Si O O O O O Si O O O O Si O O Si O O Si O Si Si O O O Si Si Si Si O Si Si O Si O O O Si Si O O O O O O O O O O Hf O O O Hf Hf Hf O O O Hf O O O O Hf Hf Hf Hf O Hf Hf O O O O O Hf Hf O O O Hf Hf Hf O O O O O O O Hf O O O O O O O Hf O O Hf Hf Hf O O Hf O O O O Hf O O O O O O Hf Ba O Ba La O O La O O", "tags": "100111011111110000011000110101110111101010111000010100011101000001110001222211122121211111112122112221212221222211121112211212122111221122112212111111111", "positions_angstrom": [[6.693, 10.669, 10.957], [4.524, 10.298, 5.739], [1.972, 4.996, 6.285], [3.108, 0.116, 9.502], [1.423, 5.191, 13.888], [5.049, 2.416, 13.896], [3.104, 3.962, 6.855], [10.018, 7.811, 12.151], [6.023, 9.202, 10.993], [1.201, 8.892, 9.727], [9.534, 6.61, 13.049], [1.853, 10.187, 10.446], [1.779, 10.39, 14.324], [6.944, 2.871, 10.624], [4.598, 0.019, 7.377], [3.506, 0.895, 5.076], [0.924, 6.164, 6.75], [7.426, 4.479, 6.132], [9.435, 8.549, 8.449], [4.165, 1.215, 14.602], [6.86, 7.814, 11.302], [1.912, 10.171, 6.681], [0.801, 6.593, 8.32], [9.848, 1.529, 6.083], [9.358, 9.284, 11.76], [6.283, 6.359, 11.882], [3.828, 8.836, 5.515], [8.729, 1.427, 11.916], [4.62, 3.964, 6.188], [1.834, 2.1, 15.647], [4.444, 3.342, 10.25], [0.142, 7.776, 9.232], [3.237, 8.404, 8.034], [5.796, 3.31, 15.067], [4.913, 6.827, 12.68], [3.233, 8.289, 13.86], [2.07, 9.235, 13.236], [7.57, 10.186, 7.332], [7.079, 5.439, 12.894], [2.565, 8.672, 6.559], [0.584, 0.678, 10.795], [9.697, 3.078, 6.49], [7.09, 1.576, 11.638], [4.95, 9.353, 12.163], [4.79, 8.334, 13.393], [2.15, 1.126, 5.959], [9.974, 0.565, 7.397], [9.91, 5.659, 6.366], [6.497, 2.114, 6.719], [3.043, 3.883, 9.746], [7.138, 0.727, 6.149], [9.532, 0.237, 11.086], [8.919, 4.444, 6.838], [8.658, 4.427, 8.457], [4.135, 9.626, 8.662], [5.943, 3.965, 9.907], [5.323, 9.025, 9.54], [2.74, 0.813, 15.302], [6.092, 4.233, 8.334], [0.917, 8.242, 12.815], [2.488, 2.455, 6.855], [8.942, 10.105, 8.215], [6.124, 3.7, 6.791], [1.508, 7.546, 6.076], [8.492, 1.073, 5.304], [5.991, 5.434, 10.575], [8.814, 0.282, 9.646], [10.146, 7.094, 10.627], [3.309, 4.565, 8.32], [6.03, 0.002, 5.203], [0.724, 1.404, 5.226], [1.674, 3.814, 10.407], [3.676, 2.984, 20.93], [5.427, 4.101, 21.211], [0.18, 5.511, 20.729], [5.42, 5.472, 22.68], [3.715, 7.824, 16.819], [7.266, 10.567, 18.458], [7.278, 5.11, 14.936], [7.179, 1.518, 22.32], [7.177, 0.261, 20.738], [1.53, 1.599, 18.471], [1.926, 10.722, 22.692], [5.52, 3.235, 17.222], [7.174, 8.235, 20.921], [5.29, 9.889, 18.956], [1.992, 9.546, 18.983], [9.042, 9.672, 14.724], [10.357, 5.68, 14.848], [3.524, 0.398, 18.604], [2.052, 3.228, 17.379], [1.787, 8.45, 17.072], [3.665, 5.512, 20.729], [0.087, 5.544, 18.554], [8.93, 4.1, 21.214], [8.923, 5.474, 22.681], [3.022, 10.36, 16.611], [5.99, 6.917, 18.161], [8.932, 10.722, 22.69], [5.427, 10.722, 22.694], [5.424, 9.352, 21.221], [7.431, 5.562, 18.593], [3.674, 0.26, 20.737], [0.522, 7.434, 15.806], [0.179, 2.985, 20.932], [3.67, 6.763, 22.314], [1.927, 4.102, 21.217], [10.486, 0.315, 18.648], [0.178, 0.262, 20.733], [0.173, 8.236, 20.924], [5.43, 2.665, 22.74], [1.919, 7.915, 22.744], [9.009, 4.331, 19.149], [5.576, 6.214, 15.418], [5.575, 4.282, 19.003], [3.678, 1.515, 22.32], [3.632, 4.408, 16.7], [9.03, 6.719, 18.093], [8.36, 6.7, 15.446], [1.93, 2.664, 22.748], [5.425, 7.912, 22.742], [6.386, 1.54, 17.455], [0.159, 9.7, 16.99], [7.172, 6.765, 22.31], [3.858, 2.22, 17.917], [7.17, 5.511, 20.725], [5.681, 7.926, 16.429], [8.925, 9.353, 21.217], [0.179, 1.513, 22.321], [6.288, 1.788, 13.006], [0.511, 4.596, 16.758], [9.118, 8.491, 16.139], [7.181, 2.986, 20.927], [8.92, 7.914, 22.741], [7.296, 9.158, 16.985], [1.871, 4.353, 19.069], [1.923, 9.353, 21.218], [3.672, 8.235, 20.93], [8.96, 1.242, 17.878], [7.18, 4.477, 16.921], [1.924, 5.473, 22.691], [8.928, 2.665, 22.747], [8.93, 9.538, 19.185], [0.173, 6.766, 22.314], [9.614, 4.406, 10.742], [2.529, 9.943, 11.871], [9.45, 1.587, 15.284], [3.772, 6.042, 18.507], [9.028, 4.162, 14.589], [5.737, 8.753, 14.575], [3.566, 5.221, 14.367], [1.546, 6.987, 18.352], [4.122, 3.423, 13.095]]}, "run_times": ["melt and quench of 2 cells with the learned potential PET-MAD, 64 runs (153 atoms): 1,863 to 4,908 s each on 4 vCPUs (AMD EPYC, Intel Xeon).", "r²SCAN relaxation, 128 runs (153 atoms): 119 to 816 s each on 16 vCPUs (AMD EPYC, Intel Xeon).", "HSE06 single point, 4 runs (153 atoms): 329 to 444 s each on 16 vCPUs (AMD EPYC)."]}